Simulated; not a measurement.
{"formula": "KSrPuCl6", "space_group": "P-31c", "property": "magnetic ground state among collinear orders", "method": {"name": "r²SCAN+rVV10", "program": "dft", "known_error": "On compounds of Ce, Yb and the actinides in our tests, it told rightly whether a magnet has a net moment or is an antiferromagnet in 29 of 41, and gave moments to 30 of 43 that have no magnetic order."}, "notes": ["The moments are spins alone, and a site's is that within a sphere whose radius is about 0.4 of its atom's shortest bond.", "The values with spin–orbit coupling rest on a further run, with no atom moved and the spins started along c. All the others leave it out. A small change in an actinide's spin doesn't show that the coupling matters little.", "A partly filled 5f shell has several states in r²SCAN, and a calculation can end in one that is up to 0.1 eV per atom above the lowest, with another gap and another ranking of the magnetic orders.", "The moments on plutonium are the spins alone, without the orbital moment, which opposes the spin and is usually as large or larger. The real moments on plutonium, and their order, may be quite different, or they may vanish. With five 5f electrons plutonium's real moment is about 1 μB at most, and with six it is zero, so a larger spin here doesn't mean a larger real moment.", "r²SCAN puts the filled 5f levels of plutonium too high and the empty ones too low, so the real gap may be much wider than r²SCAN's, as it was by 1.5 to 2 eV in our tests of three dioxides.", "With spin–orbit coupling a gap in r²SCAN+rVV10 is usually too narrow, so it needn't be nearer the real one than the gap without."], "caution": "Some of these results are doubtful; see the notes after them.", "structure": {"cell": {"a": 7.4, "c": 12.376}, "sites": [["K", "2b", 0, 0, 0], ["Sr", "2c", "1/3", "2/3", 0.25], ["Pu", "2d", "2/3", "1/3", 0.25], ["Cl", "12i", 0.0161, 0.3681, 0.6292]], "relaxed_in": "r²SCAN+rVV10", "starting_structure": "a calculated one from the Alexandria database"}, "values": {"magnetic_order": "ferromagnetic", "kind_of_order_is_decided_in_this_method": false, "net_moment_μB_per_formula_unit": 5.0, "magnetisation_T": 0.2, "site_moments_μB": {"Pu": 4.71}, "with_spin_orbit": {"sizes_of_spin_moments_μB": {"Pu": 4.55}, "net_spin_moment_μB_per_formula_unit": 4.86}, "without_it_on_the_same_k_points": {"sizes_of_spin_moments_μB": {"Pu": 4.71}, "net_spin_moment_μB_per_formula_unit": 5.0}, "list_of_orders_from_another_structure_or_filling": [{"order": "spins opposed in all of the Pu–Pu pairs at 7.38 Å and none at 7.51 Å", "energy_meV_per_magnetic_atom": -0.1}, {"order": "spins opposed in none of the Pu–Pu pairs at 7.38 Å and all at 7.51 Å", "energy_meV_per_magnetic_atom": -0.1}, {"order": "spins opposed in all of the Pu–Pu pairs at 7.38 Å and all at 7.51 Å", "energy_meV_per_magnetic_atom": -0.1}, {"order": "parallel spins", "energy_meV_per_magnetic_atom": 0}]}, "ground_state": {"method": "r²SCAN+rVV10", "program": "dft", "energy_above_hull_meV_per_atom": 75}, "notes_on_the_results": {"notes": ["By their coarse meshes of k-points, the list's energies can be several meV off.", "The runs in the list of orders had another structure, spin state or filling of the orbitals than the ground state, so their energies don't measure the coupling of its spins.", "The magnetic order is undecided, since the lowest states are too close to rank with confidence. One of them has opposed spins and no net moment, and the values are for another. The spins lie 7.4 Å or more apart and hardly couple, so they would be paramagnetic at all but the lowest temperatures.", "This is the lowest state found from 14 collinear starts. The list's distances and energies, per Pu, are from rougher runs with fewer k-points, on one structure close to the final one. With the two compared states relaxed and with the full k-points, the best other state (spins opposed in none of the pairs at 7.38 Å and all at 7.51 Å) lies within 0.1 meV per Pu of it. The list leaves out further states, from +0.2 up.", "Parallel spins gain 284 meV per Pu on leaving the crystal's symmetry, under which the electrons share a degenerate level's orbitals equally. That comes from filling some of those orbitals rather than others, together with the distortion, and mostly from the filling if the atoms hardly move.", "Spin–orbit coupling, which the search of orders leaves out, splits an f shell's levels by itself, so the real crystal may gain nothing by distorting.", "A distortion to a lower symmetry strains the crystal by up to 0.5% and shifts atoms by up to 0.02 Å, which is averaged out in the structure that is given."]}}